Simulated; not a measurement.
{"formula": "Li6NBr3", "space_group": "Ibca", "property": "point defect", "of": {"defect": "S on N's site", "site": ["N", "8a", 0, 0, 0]}, "method": {"name": "HSE06 supercell at one k-point, with the atoms held where r²SCAN left them after a search in PBEsol, and corrected for its size", "program": "VASP 6.6.1, with our DFT code for the band gap and the permittivities, and pydefect 0.10.1 for the correction"}, "notes": ["Charges from +1 to −1 were calculated, in a supercell of 80 atoms whose images lie 11.4 Å apart. There, at one mean-value k-point, away from Γ, VASP relaxed eleven defect structures with PBEsol, and then, with r²SCAN, the best at each charge that the defect held. A relaxation stops, often at its first step in the second functional, once it is predicted to gain under 4 meV more in the first or 8 meV in the second, and that gain is counted. One that runs out of steps may have up to 50 meV left. The size correction (after Kumagai and Oba) uses a static permittivity of 8.0 to 8.2 by axis. Of two sites it is on the one that is lowest at a charge of +1, by 0.04 eV in PBEsol. Its other charges were started only there, and on another site its levels may differ.", "Only the nearest neighbours are listed, so longer bonds may be left out.", "The remaining notes are on the crystal's structure and ground state.", "The gap in r²SCAN is typically 20 to 30% too narrow, by our tests."], "caution": "Some of these results are doubtful; see the notes after them.", "structure": {"cell": {"a": 11.409, "b": 11.508, "c": 22.569}, "sites": [["Li", "16f", 0.0649, 0.1058, 0.0578], ["Li", "16f", 0.1066, 0.1114, 0.4646], ["Li", "16f", 0.1123, 0.0667, 0.9465], ["Li", "16f", 0.1358, 0.142, 0.2191], ["Li", "16f", 0.1462, 0.1792, 0.8067], ["Li", "16f", 0.1839, 0.1442, 0.6934], ["N", "8a", 0, 0, 0], ["N", "8b", 0.25, 0.25, 0.25], ["Br", "8c", 0.4713, 0, 0.25], ["Br", "8d", 0.25, 0.2306, 0], ["Br", "8e", 0, 0.25, 0.1368], ["Br", "8e", 0, 0.25, 0.3857], ["Br", "16f", 0.231, 0.0102, 0.127]], "relaxed_in": "r²SCAN", "starting_structure": "a calculated one from the Materials Project"}, "values": {"host_band_gap_eV": 3.49, "stable_charges": [1, 0], "transition_levels": [{"charges": "+1/0", "above_valence_band_eV": 3.4, "below_conduction_band_eV": 0.08, "kind": "shallow donor"}]}, "ground_state": {"method": "r²SCAN", "program": "our DFT code", "energy_above_hull_meV_per_atom": 8, "magnetic_order": "none"}, "notes_on_the_results": {"notes": ["VASP then ran HSE06 on three of the defect's structures and on the perfect cell, with the atoms held. Those are the states that were stable in r²SCAN or might become so, and the hybrid hasn't tested any other charge. The valence-band top is the perfect cell's highest level, moved by r²SCAN's step from its k-point to the true top, and the gap of 3.5 eV is HSE06's by our DFT code.", "As the Fermi level rises through the gap, the defect's charge goes from +1 to 0. (+1/0) is shallow: no deeper state of its electron was found, and a hydrogen-like model with a calculated band mass of 0.4 free-electron masses binds it by roughly 0.082 eV. No negative state was found to be stable in the gap (though the crossing (+1/−1) lies only 0.12 eV inside the conduction band).", "Counting from the valence-band top, the study from r²SCAN's energies, in the same gap, has (+1/0) shallow, about 0.082 eV from the conduction-band bottom by a hydrogen-like model.", "At a charge of +1, it has 6 Li at 2.32 to 2.38 Å, where N had 6 Li at 1.93 Å.", "A shallow level's depth isn't the hybrid's own, since the model takes its mass and permittivity from the study in r²SCAN. HSE06 often makes so wide a gap too narrow, by a few tenths of an eV or, in the widest, by over 2 eV, so levels may lie further from one edge or both than is given, and one just inside the true gap may be missed."], "on_the_method": {"known_error": "Twenty donors' levels were 0.13 eV from measured ones on average, but the eight deeper than 0.1 eV were 0.3 off and the worst 1.2."}}, "run_times": {"this_property": ["Our DFT code, r²SCAN single point (80 atoms, 9 k-points): 12 s on 16 vCPUs (AMD EPYC).", "Our DFT code, HSE06 single point (80 atoms, 4 k-points): 5.3 min on 32 vCPUs (AMD EPYC).", "Our DFT code, r²SCAN single point with band energies (80 atoms, 16 k-points, bands at 4 k-points): 20 s on 16 vCPUs (AMD EPYC).", "Our DFT code, r²SCAN DFPT Γ-point phonons, permittivity and Born charges with their ground state (80 atoms, 16 k-points, further k-points of its own for the field's response): 9.6 min on 16 vCPUs (AMD EPYC).", "pydefect, finite-size charge corrections, 14 runs: 2 to 3 s each on 4 vCPUs (AMD EPYC), summing to 31 s.", "Its runs, timed or not, include those on the perfect crystal, and the semilocal search for the defect's structures."]}}